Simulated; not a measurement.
{"formula": "NaCuZrS3", "space_group": "Cmcm", "property": "point defect", "of": {"defect": "F on S's site", "site": ["S", "8f", 0, 0.3693, 0.5604]}, "method": {"name": "r²SCAN supercell at one k-point, searched from several starting structures in PBEsol, corrected for its size, and set against HSE06's band edges", "program": "VASP 6.6.1, with our DFT code for the band edges and the permittivity, and pydefect 0.10.1 for the correction"}, "notes": ["Charges from +1 to −1 were calculated, in a supercell of 60 atoms whose images lie 9.8 Å apart. There, at one mean-value k-point, away from Γ, VASP relaxed eleven defect structures with PBEsol, and then, with r²SCAN, the best at each charge that the defect held. A relaxation stops, often at its first step in the second functional, once it is predicted to gain under 4 meV more in the first or 8 meV in the second, and that gain is counted. One that runs out of steps may have up to 50 meV left. The size correction (after Kumagai and Oba) uses a static permittivity of 10 to 69 by axis. Of two sites it is on the one that is lowest at a charge of +1, by 0.30 eV in PBEsol. Its other charges were started only there, and on another site its levels may differ.", "F₂ is taken as no richer than at 1000 K and 1 bar, and all else is at 0 K.", "Only the nearest neighbours are listed, so longer bonds may be left out.", "The remaining notes are on the crystal's structure and ground state.", "r²SCAN puts Cu's and Ag's filled d levels too high, so such a compound's gap is typically 0.6 to 1.1 eV too narrow, and can close."], "caution": "Some of these results are doubtful; see the notes after them.", "values": {"host_band_gap_eV": 1.4, "stable_charges": [1, 0], "further_charges_may_be_stable": true, "transition_levels": [{"charges": "+1/0", "above_valence_band_eV": null, "below_conduction_band_eV": null}], "formation_energy_with_fermi_level_at_valence_band_top_eV": {"+1": 0.13, "0": null}, "formation_energy_with_fermi_level_in_mid_gap_eV": 0.84, "growth_for_these_energies": {"favours_the_defect": "most", "chemical_potentials_from_elements_at_0_K_eV": {"F": -4.31, "S": -1.12}, "in_equilibrium_with": ["elemental Cu", "solid Na₂Cu₂Zr₃S₈ (structure by analogy)", "solid Na₅Zr₂F₁₃ from the Materials Project", "solid Na₂ZrS₃ from the Materials Project"]}, "unpaired_electrons": {"+1": 0, "0": 1}}, "structure": {"cell": {"a": 3.704, "b": 12.969, "c": 9.782}, "sites": [["Na", "4c", 0, 0.2501, 0.25], ["Cu", "4c", 0, 0.5302, 0.25], ["Zr", "4a", 0, 0, 0], ["S", "4c", 0, 0.9229, 0.25], ["S", "8f", 0, 0.3693, 0.5604]], "relaxed_in": "r²SCAN", "starting_structure": "a calculated one from the Materials Project"}, "ground_state": {"method": "r²SCAN", "program": "our DFT code", "energy_above_hull_meV_per_atom": 0, "magnetic_order": "none"}, "notes_on_the_results": {"notes": ["Aligned by the mean electrostatic potential, HSE06's valence-band top lies 0.52 eV below r²SCAN's, and its conduction-band bottom 0.09 eV above r²SCAN's, whose gap is 0.80 eV with the supercell's settings. Unless it is said below, a deep level stays put while those edges move, so its depth changes by that edge's shift.", "It isn't known whether the defect can turn negative.", "At a charge of +1, it has 2 Zr at 2.24 Å and 1 Cu at 2.54 Å, where S had 1 Cu at 2.27 Å, 2 Zr at 2.58 Å and 2 Na at 3.04 Å (of which 2 Na are now 3.84 Å away), and lies 0.7 Å off the site. At a charge of 0 the defect has the localised electron. 33% of its orbital is on one Zr, with 40% in all on two more Zr nearby. The first Zr's 6 bonds to S, of 2.57 to 2.65 Å, lengthen by between 0.00 and 0.04 Å. Farther out, five Na at 4.07 to 5.50 Å move most, by 0.11 to 0.14 Å.", "At a charge of −1 the extra electrons spread widely from each of the search's usual starting structures that settled in PBEsol, whose conduction band lies too low. So four distorted starting structures were relaxed again at a k-point where that band lies 0.12 eV higher. None gave a settled structure with those electrons localised in the gap. A DX centre isn't ruled out.", "These further numbers aren't settled. The distortion that traps the electron costs 0.31 eV, so that its light would peak at 0.95 eV.", "At a charge of 0 the electron is loosely trapped. In our tests such ones came out up to 1.1 eV deeper than in HSE06, so that charge's energy and levels aren't settled.", "These numbers aren't settled, and are only for information. With the Fermi level at the valence-band top, the formation energy came out at 1.39 eV at a charge of 0. A localised carrier's energy is from an orbital of the distorted cell without it, and moves with its band edge from r²SCAN to HSE06. Counted from the valence-band top, the runs put the level (+1/0) at 1.25 eV."], "on_the_method": {"known_error": "Twenty donors' levels were 0.15 eV from measured ones on average, but the seven deeper than 0.1 eV were 0.4 off and the worst 1.4; formation energies were 0.5 eV off for Schottky and Frenkel pairs, nearly all in halides, and a like calculation of neutral oxygen vacancies was 0.8 eV off."}}, "run_times": {"this_property": ["Our DFT code, r²SCAN single point (12 atoms, 48 k-points): 5 s on 4 vCPUs (AMD EPYC).", "Our DFT code, HSE06 single point with band energies (12 atoms, 96 k-points, bands at 1 k-point): 95 s on 16 vCPUs (AMD EPYC).", "Our DFT code, r²SCAN single point with band energies (12 atoms, 96 k-points, bands at 4 k-points): 12 s on 4 vCPUs (AMD EPYC).", "Our DFT code, r²SCAN DFPT Γ-point phonons, permittivity and Born charges with their ground state (12 atoms, 120 k-points, 675-point k-mesh for the density and further k-points of its own for the field's response): 2.2 min on 16 vCPUs (AMD EPYC).", "pydefect, finite-size charge corrections, 13 runs: 2 to 5 s each on 4 vCPUs (AMD EPYC), summing to 42 s.", "Its runs, timed or not, include those on the perfect crystal, and any on an element, but not those behind its hull of competing phases."]}}